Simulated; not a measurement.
{"formula": "Nb4Ru5Al", "space_group": "P4/mmm", "property": "magnetic ground state among collinear orders", "method": {"name": "r²SCAN", "program": "dft", "known_error": "On metals with no moment on V to Ni or in an f shell in our tests, it told rightly whether a magnet has a net moment or is an antiferromagnet in 4 of 7, gave moments to 7 of 18 that have no magnetic order, and made weak magnets' moments several times too large. Its competing phases and elements may have used any of our builds. Put on one zero, their energies agreed within 0.13 meV per atom in nine of ten, but about one magnetic run in fifty ended in another state."}, "notes": ["The moments are spins alone, and a site's is that within a sphere whose radius is about 0.4 of its atom's shortest bond.", "A label such as Nb1 counts that element's sites, in the structure's order.", "The polarisation is averaged over about 0.1 eV."], "caution": "Some of these results are doubtful; see the notes after them.", "structure": {"cell": {"a": 3.083, "c": 16.118}, "sites": [["Nb", "2g", 0, 0, 0.1042], ["Nb", "2g", 0, 0, 0.3103], ["Ru", "1c", 0.5, 0.5, 0], ["Ru", "2h", 0.5, 0.5, 0.2121], ["Ru", "2h", 0.5, 0.5, 0.407], ["Al", "1b", 0, 0, 0.5]], "relaxed_in": "r²SCAN", "starting_structure": "a calculated one from the Alexandria database"}, "values": {"magnetic_order": "ferromagnetic", "kind_of_order_is_decided_in_this_method": false, "net_moment_μB_per_formula_unit": 1.03, "magnetisation_T": 0.078, "site_moments_μB": {"Nb1": 0.06, "Ru1": 0.39, "Ru2": 0.21}, "spin_polarisation_at_fermi_level_percent": 1, "list_of_orders": [{"order": "parallel spins", "energy_meV_per_magnetic_atom": 0}, {"order": "spins opposed in none of the Ru1–Ru1 pairs at 3.08 Å and all of the Ru2–Ru2 pairs at 9.28 Å", "energy_meV_per_magnetic_atom": 0.1}, {"order": "spins opposed in half of the Ru1–Ru1 pairs at 3.08 Å and all of the Ru2–Ru2 pairs at 9.28 Å", "energy_meV_per_magnetic_atom": 2.5}, {"order": "spins opposed in all of the Ru1–Ru1 pairs at 3.08 Å and all of the Ru2–Ru2 pairs at 9.28 Å", "energy_meV_per_magnetic_atom": 5.3}]}, "ground_state": {"method": "r²SCAN", "program": "dft", "energy_above_hull_meV_per_atom": 90}, "notes_on_the_results": {"notes": ["By their coarse meshes of k-points, the list's energies can be several meV off.", "The magnetic order is undecided, since the lowest states are too close to rank with confidence. One of them has opposed spins and no net moment, and the values are for another. DFT often gives a metal weak moments that the real one lacks, so this one's may not be real.", "No state is clearly lower than this one, of those found from 13 collinear starts. The list's distances and energies, per magnetic atom, are from rougher runs with fewer k-points, on the structure relaxed from parallel spins. With the full k-points, and relaxed only where that promised a gain, the best other state lies 0.3 meV per magnetic atom lower. That is so slight that parallel spins are shown by convention. The list leaves out further states, from +3.2 up. The atoms that count as magnetic here are 3/5 of the Ru.", "The ground state leaves out spin–orbit coupling, which is strong on Ru, and can change or remove the moments, and with them the order and any gap."]}}